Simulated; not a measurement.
{"formula": "(NH4)2Co(H2P2O7)2·2H2O", "space_group": "P-1", "property": "electric field gradients and quadrupole couplings", "method": {"name": "r²SCAN+U+rVV10 (U = 2.3 eV on Co)", "program": "dft", "known_error": "In our tests on 74 crystals, none a known magnet or with a U, 83 quadrupole couplings lay typically 10% from the measured ones, but small ones can be far off, and in four salts with nearly degenerate d orbitals Fe's Mössbauer splittings were mostly 1.6 to 3 times too large."}, "notes": ["The gradients are for atoms at rest. Vzz is the tensor's principal value of largest size. A coupling is the size of eQVzz/h, for the isotope's tabulated quadrupole moment Q (Stone, IAEA, INDC(NDS)-0833, 2021). A site's number counts its element's sites in the structure's order.", "The gradients are those of the magnetic state, whose order, uneven filling of the orbitals or slight distortion can give a site a gradient or an asymmetry that the structure's symmetry forbids. Where it makes a site's atoms differ, the largest is given. An NQR line leaves out the hyperfine field of that order, which would split it.", "Our tests had no ²H, and no ¹⁴N in a molecule. Where water or a CH₃, NH₃ or NH₄ group turns, a measured coupling is an average, and can be far smaller.", "The remaining notes are on the crystal's structure and ground state.", "In our tests on oxides, the gap in r²SCAN with a U missed measured ones by 0.5 eV on average, and was about as often too wide as too narrow.", "r²SCAN+U+rVV10 can choose the wrong magnetic order, or give one to a crystal that really has none."], "caution": "Some of these results are doubtful; see the notes after them.", "structure": {"cell": {"a": 6.951, "b": 7.195, "c": 7.746, "alpha": 79.55, "beta": 68.82, "gamma": 87.37}, "sites": [["N", "2i", 0.4229, 0.7887, 0.1951], ["H", "2i", 0.1066, 0.2096, 0.6613], ["H", "2i", 0.1237, 0.3427, 0.7997], ["H", "2i", 0.2476, 0.4755, 0.0411], ["H", "2i", 0.3235, 0.8946, 0.1762], ["H", "2i", 0.3633, 0.6608, 0.1951], ["H", "2i", 0.4411, 0.7843, 0.322], ["H", "2i", 0.4045, 0.2193, 0.4386], ["H", "2i", 0.4357, 0.1851, 0.9118], ["Co", "1a", 0, 0, 0], ["P", "2i", 0.146, 0.2341, 0.2718], ["P", "2i", 0.27, 0.7138, 0.7347], ["O", "2i", 0.0503, 0.2333, 0.7908], ["O", "2i", 0.0962, 0.7316, 0.6401], ["O", "2i", 0.1864, 0.1111, 0.124], ["O", "2i", 0.2095, 0.1572, 0.4359], ["O", "2i", 0.2454, 0.5171, 0.8501], ["O", "2i", 0.2532, 0.432, 0.1745], ["O", "2i", 0.262, 0.8735, 0.8369], ["O", "2i", 0.4648, 0.7303, 0.5503]], "relaxed_in": "r²SCAN+U+rVV10 (U = 2.3 eV on Co)", "starting_structure": "a measured one from the Crystallography Open Database"}, "values": {"sites": {"N": {"Vzz_1e21_V_per_m2": 0.39, "asymmetry": 0.88, "isotope": "14N", "quadrupole_coupling_size_MHz": 0.191, "highest_NQR_line_MHz": 0.185}, "H1": {"Vzz_1e21_V_per_m2": 3.39, "asymmetry": 0.12, "isotope": "2H", "quadrupole_coupling_size_MHz": 0.234, "highest_NQR_line_MHz": 0.183}, "H2": {"Vzz_1e21_V_per_m2": 3.25, "asymmetry": 0.13, "isotope": "2H", "quadrupole_coupling_size_MHz": 0.225, "highest_NQR_line_MHz": 0.176}, "H3": {"Vzz_1e21_V_per_m2": 1.76, "asymmetry": 0.21, "isotope": "2H", "quadrupole_coupling_size_MHz": 0.122, "highest_NQR_line_MHz": 0.097}, "H4": {"Vzz_1e21_V_per_m2": 2.77, "asymmetry": 0.01, "isotope": "2H", "quadrupole_coupling_size_MHz": 0.192, "highest_NQR_line_MHz": 0.144}, "H5": {"Vzz_1e21_V_per_m2": 2.97, "asymmetry": 0.02, "isotope": "2H", "quadrupole_coupling_size_MHz": 0.205, "highest_NQR_line_MHz": 0.155}, "H6": {"Vzz_1e21_V_per_m2": 2.77, "asymmetry": 0.02, "isotope": "2H", "quadrupole_coupling_size_MHz": 0.192, "highest_NQR_line_MHz": 0.145}, "H7": {"Vzz_1e21_V_per_m2": 1.93, "asymmetry": 0.19, "isotope": "2H", "quadrupole_coupling_size_MHz": 0.133, "highest_NQR_line_MHz": 0.106}, "H8": {"Vzz_1e21_V_per_m2": 2.87, "asymmetry": 0.0, "isotope": "2H", "quadrupole_coupling_size_MHz": 0.198, "highest_NQR_line_MHz": 0.149}, "Co": {"Vzz_1e21_V_per_m2": -10.1, "asymmetry": 0.55, "Vzz_axis": "at 87° to its shortest bond (to O)", "isotope": "59Co", "quadrupole_coupling_size_MHz": 102, "highest_NQR_line_MHz": 21.2}, "P1": {"Vzz_1e21_V_per_m2": -5.03, "asymmetry": 0.95}, "P2": {"Vzz_1e21_V_per_m2": 5.64, "asymmetry": 0.83}, "O1": {"Vzz_1e21_V_per_m2": -13.1, "asymmetry": 0.73, "isotope": "17O", "quadrupole_coupling_size_MHz": 8.09, "highest_NQR_line_MHz": 2.23}, "O2": {"Vzz_1e21_V_per_m2": 12.9, "asymmetry": 0.53, "isotope": "17O", "quadrupole_coupling_size_MHz": 7.98, "highest_NQR_line_MHz": 2.28}, "O3": {"Vzz_1e21_V_per_m2": 8.36, "asymmetry": 0.26, "isotope": "17O", "quadrupole_coupling_size_MHz": 5.17, "highest_NQR_line_MHz": 1.53}, "O4": {"Vzz_1e21_V_per_m2": 8.43, "asymmetry": 0.19, "isotope": "17O", "quadrupole_coupling_size_MHz": 5.22, "highest_NQR_line_MHz": 1.55}, "O5": {"Vzz_1e21_V_per_m2": 8.33, "asymmetry": 0.35, "isotope": "17O", "quadrupole_coupling_size_MHz": 5.16, "highest_NQR_line_MHz": 1.51}, "O6": {"Vzz_1e21_V_per_m2": 10.6, "asymmetry": 0.84, "isotope": "17O", "quadrupole_coupling_size_MHz": 6.56, "highest_NQR_line_MHz": 1.78}, "O7": {"Vzz_1e21_V_per_m2": 8.31, "asymmetry": 0.54, "isotope": "17O", "quadrupole_coupling_size_MHz": 5.15, "highest_NQR_line_MHz": 1.47}, "O8": {"Vzz_1e21_V_per_m2": 10.7, "asymmetry": 0.95, "isotope": "17O", "quadrupole_coupling_size_MHz": 6.64, "highest_NQR_line_MHz": 1.77}}}, "ground_state": {"method": "r²SCAN+U+rVV10", "program": "dft", "energy_above_hull_meV_per_atom": 1, "magnetic_order": "ferromagnetic", "kind_of_order_is_decided_in_this_method": false}, "notes_on_the_results": {"notes": ["By Löwdin's projections, Co's d orbitals hold 7.21 electrons, and dxy + dx²−y² − (dxz + dyz)/2 − dz² is −0.46, with z along the axis of Vzz. These counts move charge from anions to cations, so they compare only between sites with like neighbours, and to about 0.03 electron. A positive imbalance makes Vzz more positive, but uneven p orbitals, which aren't counted, often outweigh it.", "Where the asymmetry is near 1, Vzz's sign and axis say little.", "The remaining notes are on the crystal's structure and ground state.", "Its volume ends 7% smaller than in the measured structure from which it began. The calculation leaves out thermal and zero-point expansion.", "The magnetic order is undecided, since the lowest states are too close to rank with confidence.", "The electrons with a U may settle in several states, and this is the lowest that a search found in this cell."]}, "run_times": {"this_property": ["r²SCAN+U+rVV10 single point with electric field gradients (39 atoms, 120 k-points, spin-polarised): 82 s on 16 vCPUs (AMD EPYC).", "r²SCAN+U+rVV10 single point (39 atoms, 120 k-points, spin-polarised): 1.8 min on 16 vCPUs (AMD EPYC).", "Together these used 50 vCPU-minutes."]}}